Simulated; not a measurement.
{"formula": "Cs(NH3)2NH2", "space_group": "C222_1", "property": "refractive index and optical absorption", "method": {"name": "r²SCAN+rVV10 by independent particles, moved to HSE06's gap, without excitons, local fields, phonons or spin–orbit coupling", "program": "dft", "known_error": "In our tests on 54 crystals with direct gaps over 1.2 eV, it missed the refractive index measured below the gap by 3% on average, while Abbe numbers were about a quarter too high, and absorption near the edge was often only half the measured."}, "notes": ["Local fields would lower the index and the absorption most for light polarised perpendicular to its chains.", "The onsets share the error of HSE06's gap. In our tests on 150 semiconductors to which it gave 1 to 4 eV, HSE06 missed the measured gap by 0.3 eV on average, and was up to about 1 eV too narrow in ionic ones.", "The remaining notes are on the crystal's structure and ground state.", "The gap in r²SCAN+rVV10 is typically 20 to 30% too narrow, by our tests."], "structure": {"cell": {"a": 7.051, "b": 10.128, "c": 7.305}, "sites": [["Cs", "4b", 0, 0.0419, 0.25], ["N", "4a", 0.6582, 0, 0], ["N", "8c", 0.2476, 0.3038, 0.4295], ["H", "8c", 0.0664, 0.4961, 0.8913], ["H", "8c", 0.1184, 0.3272, 0.4837], ["H", "8c", 0.2287, 0.3103, 0.2915], ["H", "8c", 0.2234, 0.294, 0.9598]], "relaxed_in": "r²SCAN+rVV10", "starting_structure": "a guess, made by putting other elements into another crystal's structure, and relaxing or resizing it with learned potentials"}, "values": {"refractive_index_at_long_wavelengths": 1.59, "electronic_permittivity": 2.52, "refractive_index_at_589_nm": 1.61, "refractive_index_at_589_nm_by_polarisation": {"along a": 1.59, "along b": 1.66, "along c": 1.58}, "birefringence_at_long_wavelengths": 0.067, "birefringence_at_589_nm": 0.087, "abbe_number": 32, "onset_of_direct_absorption_at_1_per_μm_eV": 3.65, "onset_above_band_gap_eV": 0.04, "onset_of_direct_absorption_at_10_per_μm_eV": 6.06, "direct_absorption_at_589_nm_per_μm": 0, "efficiency_of_an_ideal_solar_cell_0.5_μm_thick_by_direct_absorption_percent": 0.7}, "ground_state": {"method": "r²SCAN+rVV10", "program": "dft", "energy_above_hull_meV_per_atom": 16, "magnetic_order": "none"}, "notes_on_the_results": {"notes": ["Every transition is moved up by 0.97 eV, which makes the least direct gap 3.61 eV, as in HSE06. That is also its band gap.", "The transition across r²SCAN+rVV10's least direct gap, at Γ, is allowed: its Kane energy 2|p|²/m is 1.01 eV, as a mean over polarisations (0.00 along a, 3.0 along b and 0.00 along c).", "Some polarisation reaches 1 per μm at 3.61 eV, and at 5.02 eV all of them do, a spread of 1.40 eV. By axis, it is first reached at 4.88 eV along a, 3.61 eV along b and 5.02 eV along c.", "Up to 11 eV, the mean ε₂, smoothed by 0.1 eV, has 5 peaks, of which the lowest in energy and the most prominent are 1.1 at 6.3 eV, 0.98 at 6.9 eV, 1.3 at 8.0 eV and 1.9 at 8.7 eV."]}, "run_times": {"this_property": ["HSE06 single point with band energies (24 atoms, 48 k-points, bands at 4 k-points): 16 s on 16 vCPUs (AMD EPYC).", "r²SCAN+rVV10 single point with independent-particle optics (24 atoms, 60 k-points, 30-point k-mesh for the optics, 94 bands, k·p interpolation between the k-points): 31 s on 4 vCPUs (AMD EPYC).", "r²SCAN+rVV10 single point with independent-particle optics (24 atoms, 60 k-points, 1 k-point for the optics, 35 empty bands): 39 s on 4 vCPUs (Intel Xeon).", "Together these used 8.9 vCPU-minutes."]}}